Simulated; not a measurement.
{"kind": "the pinning of a ferroelectric domain wall by a point defect", "material": "AlN", "phase": "wurtzite (P6₃mc), whose non-polar parent has flat hexagonal layers. That phase is assumed, and needn't be the stable one, nor switch in practice", "condition": "on its own relaxed lattice", "wall": "180° wall on (10-10), the zigzag inversion boundary IDB*", "defect": "Sc in place of Al paired with Sc in place of Al, neutral", "site": "at (0.333, 0.667, 0) and (−0.667, −0.333, 0) of the non-polar parent's cell", "method": "Plane-wave PAW DFT at 0 K, with no applied field and no zero-point energy, in our DFT code, whose builds are named with the runs below. The main method is r²SCAN+rVV10, on whose forces the structures were relaxed. The periodic cell has 432 sites and two walls, and is 24 Å long. Its vectors are held at the clean cell's, midway through a step. The defect repeats every 12.4 Å along the wall, one to 185 Å², and every energy is for that area. One wall was put at 4 places, 2.7 Å apart. At each, the defect began on its own site, wherever the switching had carried that, and its diffusion wasn't searched. Deep in a domain the defect lies 7.6 Å or more from either wall. Each time DFT relaxed it, the learned potential PET-MAD then relaxed 11 shaken copies, and DFT tried the lowest other forms that it found, and those from the wall's other places, if any. A wall's stated distance leaves out any slide or lean of under a fifth of a step. At its lowest place, the host's moves and any empty site count from a clean cell whose wall lies only about there, which can shift them by 0.1 Å or more. A climbing elastic band joins each place to the next. It began on the clean wall's path, and on another too where PET-MAD found a lower one from other orders of the moving rows. The wall was held flat, so that all the rows of atoms in one plane reverse together, and PET-MAD proposed the band's steps. A wall that moves row by row meets lower barriers. The values in r²SCAN, PBEsol, LDA and HSE06 are single points on the main method's structures, stretched to each one's own lattice, which tend to agree better than separate relaxations would. Our DFT code's energies are on a shifted 2×2×1 k-mesh, at a cutoff of 540 eV (510 in HSE06). Its search for lower electronic states was on for each of those points, which were closed shells, without spin.", "numerical_checks": "For 55 cases in AlN, GaN and ZnO, a cell of 1.5 or 2 times the area, with longer columns, changed 54 bindings by 0.012 eV on average (7% of their mean size, and 0.15 eV at most, though some under 0.04 eV rose by half or more), and one by 0.22 eV, or 46% (GaN's N vacancy with a charge of +3, which took another form in the wider cell). But the barrier through the defect, less the clean wall's, fell in 46 of the 47 that have one, on average by about 100% of its mean size, and in nine enough to change its sign. For three defects in PbTiO₃, at 2.25 times the area, those two changes were 27% and 87%. For six at HfO₂'s Pbca wall, at twice the area, they were 7% and 104%, and for a charged vacancy the second changed sign. At another of HfO₂'s (010) walls three bindings fell by 8 to 38%, most for a charged vacancy that had held the wall partway through a step. So barriers, and such bindings, hold only for the cell that is named. Other walls of fluorites, and the niobates, hadn't been compared so. In 16 cases VASP's bindings on the same structures differed by 4% on average. Three times as many shaken copies changed none of 15 defects in AlN, HfO₂ and PbTiO₃ by over 1 meV, but shakes can miss a lower form altogether. Only fluorites can have had such starts, and the method says if they did. ", "series": ["The 180° wall on (10-10), the zigzag inversion boundary IDB*, in AlN, on its own relaxed lattice, with a defect at (0.333, 0.667, 0) and (−0.667, −0.333, 0) of the non-polar parent's cell, in a supercell of 432 sites, changing the defect", "The 180° wall on (10-10), the zigzag inversion boundary IDB*, in AlN, with Sc in place of Al paired with Sc in place of Al, neutral, at (0.333, 0.667, 0) and (−0.667, −0.333, 0) of the non-polar parent's cell, changing the cell's width"], "lab_check": "No measured barrier or binding energy was found, nor any directly measured wall energy, so those are unchecked. The main method met five of six marks on walls' structure and gap, which were set beforehand. At GaN's (10-10) wall one domain's Ga layers lie 7.5 pm along c from the other's N layers, against a measured 8 ± 1 (7% less), and the wall expands by 4.7 pm, against 0 ± 4, which is the miss (1.7% of the planes' spacing; Labat et al., doi:10.1021/acsnano.5b03857). That plane is lower than (11-20), as is seen. The gap there is unchanged within 0.4%, where luminescence suggests a fall of 0.55% (arXiv:1607.04036). That met its mark only barely, so small changes of a gap shouldn't be trusted. In GaN with 31% Sc, the steps between facing columns are 2% larger for the metals, and 15% smaller for N, than those imaged in a film that its authors modelled at that share (arXiv:2312.08645).", "frame": "The wall lies in the xy plane, with the domain A above it and B below, and a step moves it upwards, so that B grows. From the non-polar parent, A's cations are shifted against its anions towards +x, and B's towards −x, and at a 90° wall both towards +z as well. A row is a line of atoms along x.", "meanings": "The binding energy is how far the lowest of the wall's places lies below the defect deep in the domain that it prefers. It's about zero or negative for a defect that repels the wall. The highest climb is the largest rise from any place to a later one as the wall passes, where steps beyond those calculated are taken to have the clean barrier.", "binding_energy_eV": {"r²SCAN+rVV10": 0.074, "r²SCAN": 0.068, "PBEsol": 0.083, "LDA": 0.089, "HSE06": 0.077}, "energy_deep_in_B_less_that_deep_in_A_eV": {"r²SCAN+rVV10": 0.0, "r²SCAN": 0.0, "PBEsol": 0.0, "LDA": 0.0, "HSE06": 0.0}, "clean_wall's_barrier_eV": {"r²SCAN+rVV10": 6.034, "r²SCAN": 6.017, "PBEsol": 5.594, "LDA": 5.791, "HSE06": 5.947}, "highest_climb_to_pass_the_defect_upwards_and_downwards_eV": {"r²SCAN+rVV10": [6.108, 6.11], "r²SCAN": [6.085, 6.085], "PBEsol": [5.677, 5.678], "LDA": [5.88, 5.883], "HSE06": [6.024, 6.024]}, "agreement": "The methods agree on the sign of the defect's binding energy to the wall, and span 24% of the largest value. The methods agree on the sign of the highest climb to pass the defect, in the harder direction, less the clean wall's barrier, and span 25% of the largest value.", "as_the_wall_passes": {"states": ["defect deep in A", "wall 4.9 Å below the pair's middle", "top of band 1", "wall 2.2 Å below the pair's middle", "top of band 2", "wall 0.4 Å above the pair's middle", "top of band 3", "wall 3.1 Å above the pair's middle", "defect deep in B"], "energies_eV": {"r²SCAN+rVV10": [0.0, -0.017, 6.036, -0.074, 5.958, 0.003, 6.019, 0.048, 0.0], "r²SCAN": [0.0, -0.017, 6.014, -0.068, 5.947, 0.009, 6.01, 0.048, 0.0], "PBEsol": [0.0, -0.012, 5.592, -0.084, 5.476, -0.026, 5.544, 0.032, 0.0], "LDA": [0.0, -0.013, 5.794, -0.089, 5.667, -0.028, 5.729, 0.036, 0.0], "HSE06": [0.0, -0.014, 5.933, -0.077, 5.852, -0.008, 5.927, 0.039, 0.0]}}, "in_r²SCAN+rVV10": {"clean_wall_energy_mJ_per_m2": 257, "single_domain": {"lattice_Å": {"a": 3.104, "c": 4.973}, "change_of_polarisation_as_the_wall_passes_by_Berry_phases_µC_per_cm2": 269.7}, "deep_in_A": {"Sc in place of Al": {"distances_to_the_nearest_counter_ions_Å": [2.02, 2.03, 2.04, 2.07, 2.98], "Bader_charge": 1.87}, "the second Sc in place of Al": {"distances_to_the_nearest_counter_ions_Å": [2.01, 2.03, 2.04, 2.07, 2.98], "Bader_charge": 1.87}, "from_the_first_part_to_the_second_Å": [0.0, 1.6, -2.78], "furthest_move_of_a_host_atom": "N, by 0.21 Å"}, "deep_in_B": {"Sc in place of Al": {"distances_to_the_nearest_counter_ions_Å": [2.02, 2.03, 2.04, 2.07, 2.98], "Bader_charge": 1.87}, "the second Sc in place of Al": {"distances_to_the_nearest_counter_ions_Å": [2.01, 2.03, 2.04, 2.07, 2.98], "Bader_charge": 1.87}, "from_the_first_part_to_the_second_Å": [0.0, 1.6, -2.78], "furthest_move_of_a_host_atom": "N, by 0.21 Å"}, "at_the_lowest_of_the_wall's_places": {"Sc in place of Al": {"distances_to_the_nearest_counter_ions_Å": [2.02, 2.03, 2.04, 2.07, 2.99], "Bader_charge": 1.87}, "the second Sc in place of Al": {"distances_to_the_nearest_counter_ions_Å": [2.0, 2.02, 2.04, 2.13, 2.82], "Bader_charge": 1.88}, "from_the_first_part_to_the_second_Å": [-0.12, 1.6, -2.77], "furthest_move_of_a_host_atom": "N, by 0.21 Å"}}, "from_the_last_filled_level_to_the_first_empty_one_on_the_k-mesh_deep_in_A_deep_in_B_and_at_the_lowest_place_eV": {"r²SCAN+rVV10": [4.83, 4.83, 4.73], "HSE06": [5.72, 5.72, 5.66], "with_the_walls_and_no_defect": {"r²SCAN+rVV10": 5.18, "HSE06": 5.93}}, "structure_in_r²SCAN+rVV10": {"about": "The atoms within 3.9 Å of the first-named part of the defect at the lowest of the wall's places, in Å from it.", "atoms": ["Sc 0.000 0.000 0.000", "N -0.641 -0.136 -1.905", "N -0.591 -1.686 0.957", "N -0.593 1.716 0.940", "N 2.068 0.019 -0.050", "N -2.992 0.018 -0.017", "Al -2.464 -1.574 0.886", "Al -2.467 1.610 0.885", "Al -2.486 -0.030 -1.846", "Al 2.568 -1.546 0.857", "Al 0.051 -1.568 2.697", "Al 0.051 -3.129 -0.028", "Al 0.048 1.604 2.689", "Al 2.566 1.584 0.856", "Al 2.568 0.016 -1.871", "Al 0.045 -1.600 -2.745", "Al 0.051 3.197 0.012", "Sc -0.122 1.596 -2.769", "N -0.537 0.020 3.546", "N 1.952 -1.536 2.649", "N 1.950 1.575 2.647", "N 1.952 -3.087 -0.046", "N -0.546 -3.116 -1.832", "N 1.951 3.128 -0.042", "N 1.965 -1.543 -2.723", "N 2.004 1.570 -2.750", "N -0.599 3.284 -1.731"]}, "run_times": ["r²SCAN+rVV10 relaxation of the unit cell in our DFT code, with starts or steps proposed by the learned potential PET-MAD, and its Berry phases (4 atoms): 26 s on 8 vCPUs (AMD EPYC).", "r²SCAN+rVV10 relaxations and elastic bands of a clean wall in our DFT code, with starts or steps proposed by the learned potential PET-MAD (36 atoms): 259 s on 8 vCPUs (AMD EPYC).", "r²SCAN+rVV10 single points in our DFT code, with a search for lower electronic states (36 atoms): 39 s on 8 vCPUs (AMD EPYC).", "r²SCAN+rVV10 relaxations and elastic bands of the clean wall in the defect's cell, in our DFT code, with starts or steps proposed by the learned potential PET-MAD (432 atoms): 4,038 s on 32 vCPUs (AMD EPYC).", "r²SCAN+rVV10 relaxations of the defect with the wall at one place, in our DFT code, with starts or steps proposed by the learned potential PET-MAD, 6 runs (432 atoms): 377 to 840 s each on 16 vCPUs (AMD EPYC, AMD EPYC 9755, Intel Xeon 6975P-C).", "r²SCAN+rVV10 relaxations in our DFT code, where the defect's forms at the wall's places differed, from each other's: 10 s on 16 vCPUs (Intel Xeon).", "r²SCAN+rVV10 elastic bands of one step of the wall, in our DFT code, with starts or steps proposed by the learned potential PET-MAD, 3 runs (432 atoms): 7,846 to 9,294 s each on 16 vCPUs (Intel Xeon 6975P-C).", "r²SCAN+rVV10 single points in our DFT code, with a search for lower electronic states, 2 runs (432 atoms): 626 to 5,169 s each on 16 vCPUs (AMD EPYC, Intel Xeon).", "r²SCAN relaxation of the unit cell in our DFT code, with starts or steps proposed by the learned potential PET-MAD, and its Berry phases (4 atoms): 22 s on 8 vCPUs (AMD EPYC).", "r²SCAN single points in our DFT code, with a search for lower electronic states, 2 runs (432 atoms): 438 to 7,054 s each on 16 vCPUs (AMD EPYC, AMD EPYC 9755).", "PBEsol relaxation of the unit cell in our DFT code, with starts or steps proposed by the learned potential PET-MAD, and its Berry phases (4 atoms): 20 s on 8 vCPUs (AMD EPYC).", "PBEsol single points in our DFT code, with a search for lower electronic states, 2 runs (432 atoms): 320 to 3,062 s each on 16 vCPUs (AMD EPYC, Intel Xeon).", "LDA relaxation of the unit cell in our DFT code, with starts or steps proposed by the learned potential PET-MAD, and its Berry phases (4 atoms): 17 s on 8 vCPUs (AMD EPYC).", "LDA single points in our DFT code, with a search for lower electronic states, 2 runs (432 atoms): 318 to 2,072 s each on 16 vCPUs (AMD EPYC, AMD EPYC 9755).", "HSE06 relaxation of the unit cell in our DFT code, with starts or steps proposed by the learned potential PET-MAD (4 atoms): 19 s on 8 vCPUs (AMD EPYC).", "HSE06 single points in our DFT code, with a search for lower electronic states (432 atoms): 184 s on one H200.", "HSE06 single points in our DFT code, with a search for lower electronic states (432 atoms): 343 s on one H100."]}